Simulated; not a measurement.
{"step": "Al(C2H5)* + H* → Al* + C2H6*", "face": "η₂-CuAl(001)", "about": "Part of a network of reactions for the thermal atomic layer deposition of CuAl on itself. The slab was cut from the crystal at rev-vdW-DF2's lattice (a = 12.064, b = 4.085, c = 6.914 Å), and is 11.3 Å thick, with its lowest 70% of atoms held and Al and Cu outermost. That cell is monoclinic, with β = 124.9°. In rev-vdW-DF2 it had the lowest surface energy of 43 endings of 6 low-index faces that aren't polar, each in its smallest cell, at chemical potentials midway between those of the film's equilibria with its two neighbouring solids. In rev-vdW-DF2's tests of this slab with Cl, CO and an adatom, a finer k-mesh than the energies' moved an energy of adsorption by up to 0.02 eV (1.6%), a wider cell (where the site was the same) by 0.01 eV (1.1%), and more held layers by 0.05 eV (3.6%), where the percentages are of those energies' mean size. The film is taken to be this form of the crystal, though it may grow in another, or be amorphous.", "method": "Plane-wave PAW DFT in our DFT code. rev-vdW-DF2 made the structures and vibrations, from starts that learned potentials proposed, and r²SCAN+rVV10, optB88-vdW and RPBE are single points on those structures. optB88-vdW is close kin to rev-vdW-DF2, so their agreement shows little, and RPBE has no dispersion, so it binds large fragments too weakly. A star marks what is adsorbed. Each fragment is alone in its cell on a clean face, where a film that grows is crowded and rough. Energies are electronic, with no zero-point energy unless they say so. The slab is Al60Cu55, with its lowest 80 atoms held, in a cell of 1.23 nm² by 30 Å, with a dipole correction. Its k-mesh is 2×2 shifted for structures and 3×3 shifted for energies, which are extrapolated from a Gaussian smearing of 0.2 eV. Each energy had a search for lower electronic states. rev-vdW-DF2's also tested for a magnet, and the other methods have spin only where it found one. Wavenumbers are with the slab held still, so by the reduced mass the stretch of a bond to one of its atoms is too low, by up to about half where that atom is much the lighter. Reactants and products are each at their lowest found, and apart, from runs that aren't among those timed here. Atoms count as bonded within 1.22 times the sum of their covalent radii plus 0.1 Å, and hollows of different stacking aren't told apart.", "search": "The learned potential PET-MAD began 18 scans and 40 guesses with the bonds half made, and refined the lowest, which it also tried at 24 other places. Another learned potential climbed from 32 copies of the lowest tops. DFT tried 3 of the lowest paths, and a lower one may exist. Moves between sites and conformers are taken to be faster than the step. One calculator jumped between all these structures, which is the likely cause of any warning on its trajectory's energy.", "known_errors": ["Against 15 barriers of small molecules on Ru, Rh, Ir and NiAl, derived from measurements (three are those of functionals that match molecular beams, one of them RPBE), the mean absolute error was 0.41 eV (46% of the mean size) in rev-vdW-DF2, 0.50 (55%) in r²SCAN+rVV10, 0.35 (39%) in optB88-vdW and 0.16 (18%) in RPBE. On average rev-vdW-DF2 put the 7 from the gas 0.56 eV (77%) too low, the 5 splittings on the surface 0.29 eV (31%) too low and the 3 recombinations 0.28 eV (22%) too high. In rev-vdW-DF2, 29 differences between them of over 0.2 eV (0.87 on average) were 58% off, and 86% had the right sign. So rev-vdW-DF2 missed our pass mark (0.2 eV and 25%, with differences under 50% off and 85% right in sign). RPBE met it. Trends between faces are barely tested. No measured case had a halogen, a precursor or a large ligand, or was on Mo or a silicide.", "In all 26 whole reactions that were checked against tabulated enthalpies (of metal halides, carbonyls and RuO₄), all four methods put the way from the gaseous precursor to the film too far uphill, by a mean 1.6 to 1.9 eV a molecule (47% to 57% of the mean size). Their spread doesn't show this error, and how it's shared among the steps is unknown.", "A random 162 steps were searched again on PET-MAD alone, about three times as hard and from another seed. In rev-vdW-DF2 its top was over 0.1 eV lower (about 14% of a typical barrier) in 24, and that much higher in 11. Only 10 of the lower ones were converged saddles that lead to the products, and those were at most 0.5 eV lower.", "As a test of the program alone, VASP made r²SCAN+rVV10 single points on the same structures for 1099 steps of smaller fragments without spin. Its barriers differed from our DFT code's by a mean 0.004 eV (0.6% of their mean size), and by at most 0.03."], "outcome": "The top is a saddle that was converged on DFT's forces, with a negative curvature along its mode. DFT relaxations from its two sides gave the structures before and after it. Those could stop at 0.05 eV/Å, so either may be a shelf and no true minimum.", "top_above_the_reactants_eV": {"rev-vdW-DF2": 1.24, "r²SCAN+rVV10": 1.14, "optB88-vdW": 1.38, "RPBE": 1.34, "range": "0.24 eV, 19% of their mean size (0.24 eV without RPBE)"}, "reaction_energy_eV": {"rev-vdW-DF2": -0.15, "r²SCAN+rVV10": -0.19, "optB88-vdW": -0.08, "RPBE": -0.15, "range": "0.11 eV, 77% of their mean size (0.11 eV without RPBE)", "signs": "agree"}, "rates": {"about": "By transition-state theory, at kT/h over the highest in free energy of the top and the two sides, with no tunnelling, diffusion or count of equivalent paths. Where two fragments meet, a constant is per site, and is to be multiplied by both coverages. The adsorbate's atoms vibrate harmonically on a rigid slab, with imaginary modes and those under 50 cm⁻¹ raised to that, which understates the entropy of what is loosely bound.", "°C": [200, 300, 400], "forward": {"rev-vdW-DF2_zero_point_change_to_the_top_eV": -0.02, "rev-vdW-DF2_prefactor_over_the_top_at_300_°C_per_s": "3.8e+12", "log10_rate_constant_per_s": {"rev-vdW-DF2": [-0.5, 1.8, 3.4], "r²SCAN+rVV10": [0.6, 2.7, 4.2], "optB88-vdW": [-1.9, 0.6, 2.4], "RPBE": [-1.5, 1.0, 2.7], "range": [2.5, 2.1, 1.8], "range_without_RPBE": [2.5, 2.1, 1.8]}}, "backward": {"rev-vdW-DF2_zero_point_change_to_the_top_eV": -0.15, "rev-vdW-DF2_prefactor_over_the_top_at_300_°C_per_s": "1.9e+11", "log10_rate_constant_per_s": {"rev-vdW-DF2": [-2.0, 0.3, 2.0], "r²SCAN+rVV10": [-1.4, 0.9, 2.4], "optB88-vdW": [-2.6, -0.2, 1.5], "RPBE": [-3.0, -0.5, 1.3], "range": [1.6, 1.4, 1.1], "range_without_RPBE": [1.2, 1.1, 0.9]}}}, "in_rev-vdW-DF2": {"apart": {"Al(C2H5)*": "Al to 3 Al and 1 Cu", "H*": "H to 1 Al", "Al*": "Al to 3 Al and 2 Cu", "C2H6*": "no bond to the slab"}, "along_the_path": {"before": {"eV_against_the_top_on_the_structures_mesh": -1.42, "parting_Al1–C2_Å": 2.0, "forming_C2–H9_Å": 2.94, "bonded": "Al to 3 Al and 2 Cu; H to 1 Al"}, "top": {"eV_against_the_top_on_the_structures_mesh": 0.0, "parting_Al1–C2_Å": 2.26, "forming_C2–H9_Å": 1.53, "bonded": "Al to 3 Al and 2 Cu"}, "after": {"eV_against_the_top_on_the_structures_mesh": -1.4, "parting_Al1–C2_Å": 4.49, "forming_C2–H9_Å": 1.1, "bonded": "Al to 3 Al and 2 Cu"}}, "at_the_top": {"bonds_to_the_slab_Å": {"Al1–Al(s)": [2.56, 2.62, 2.72], "Al1–Cu(s)": [2.8, 2.81]}, "own_bonds_Å": {"Al1–C2": 2.26, "C2–H3": 1.1, "C2–H4": 1.1, "C2–C5": 1.52, "C5–H6": 1.1, "C5–H7": 1.1, "C5–H8": 1.1, "Al1–H9": 1.72}, "bader_charge_e": -0.33, "bader_charges_e": {"Al1": 0.5, "C2": -0.36, "H3": 0.02, "H4": 0.02, "C5": 0.03, "H6": -0.01, "H7": 0.0, "H8": -0.0, "H9": -0.54}, "work_function_eV": {"clean": 4.09, "with_it": 3.79}, "d_band_centre_of_the_bonded_atoms_when_clean_eV": -3.59, "largest_move_of_a_slab_atom_Å": 0.41, "wavenumbers_cm-1": "1290i 24 62 102 142 168 187 231 270 382 657 707 881 960 1023 1110 1196 1362 1390 1435 1436 1562 2921 2922 2980 2984 3002", "structure_Å": "Al1 0.00 0.00 1.51; C2 0.41 -1.08 3.45; H3 -0.08 -0.23 3.95; H4 1.45 -1.11 3.81; C5 -0.34 -2.39 3.67; H6 0.13 -3.21 3.12; H7 -0.35 -2.66 4.74; H8 -1.38 -2.32 3.33; H9 0.97 -1.32 2.05; Cu(s) 0.00 -0.19 -1.28; Al(s) 1.21 1.84 0.19; Cu(s) -1.13 -2.03 -0.06; Al(s) -2.22 0.20 0.14; Al(s) 1.42 -1.87 0.14"}}, "notes_on_the_results": {"doubts": ["The minimum just before the top, with the reactants side by side, lies 0.20 eV below them apart, so the barrier from there is that much higher."]}, "run_times": ["a search for a fragment's poses with the learned potential PET-MAD (123 atoms): 857 s on 16 vCPUs (AMD EPYC).", "a search for a step's saddles with the learned potential PET-MAD (124 atoms): 2,338 s on 16 vCPUs (AMD EPYC).", "rev-vdW-DF2 search for a saddle and its ends in our DFT code, with the learned potential PET-MAD choosing the steps (124 atoms): 1,246 s on 16 vCPUs (AMD EPYC).", "rev-vdW-DF2 relaxation of a slab in our DFT code (115 atoms): 109 s on 16 vCPUs (Intel Xeon).", "rev-vdW-DF2 single point on a slab in our DFT code, with a search for lower electronic states, 3 runs (115 to 124 atoms): 36 to 521 s each on 16 vCPUs (AMD EPYC).", "r²SCAN+rVV10 single point on a slab in our DFT code, with a search for lower electronic states, 2 runs (115 to 124 atoms): 228 to 385 s each on 16 vCPUs (AMD EPYC, Intel Xeon).", "optB88-vdW single point on a slab in our DFT code, with a search for lower electronic states, 2 runs (115 to 124 atoms): 104 to 135 s each on 16 vCPUs (Intel Xeon).", "RPBE single point on a slab in our DFT code, with a search for lower electronic states, 2 runs (115 to 124 atoms): 62 to 85 s each on 16 vCPUs (AMD EPYC).", "searches for saddles and their ends with a learned potential, and not DFT (124 atoms): 21 s on one shared H100.", "rev-vdW-DF2 force constants of an adsorbate by finite differences in our DFT code, 2 runs (124 atoms): 760 to 1,490 s each on 16 vCPUs (Intel Xeon)."]}